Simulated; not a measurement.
{"material": "amorphous MgSiO₃ on monolayer MoS₂", "family": "amorphous insulators on monolayer channels", "design": {"channel": "MoS2", "host": "Si", "guest": "Mg", "share": 0.5, "nitrogen": 0}, "what": "one periodic stack of amorphous MgSiO₃ and monolayer MoS₂, with two interfaces", "formula": "Mg27Mo12H8O85S24Si27", "method": "A stack is periodic, with one perfect trigonal prismatic sheet of 12 formula units between the two faces of a film of the insulator. The film was melted and quenched alone by the learned potential PET-MAD, with every mass set to 25 u, and four hydrogens on each face, which extra anions balance (two H₂O in an oxide). Restraints kept it within 21 Å, the anions apart, and each hydrogen on an anion near its face. That potential, with D3's dispersion, laid the sheet on the film and set the stack's height. Then r²SCAN+rVV10 relaxed its atoms for up to about eight steps at Γ, and r²SCAN at one other k-point lined up the sheet and the film's middle by the potentials at their atoms. The insulator's edges are medians over 6 cells of the glass alone, which PET-MAD quenched and r²SCAN relaxed. They are from PBE0 with 1/ε∞ of exact exchange, in one snapshot of PET-MAD's zero-point and 300 K vibrations. The sheet is cut from the 2H crystal, as r²SCAN+rVV10 relaxes that. Its edges are the free sheet's in HSE06, each moved as spin–orbit coupling moves r²SCAN's. The code is our DFT code, but for the crystal, the spin–orbit shifts and the glass's ε∞, which are VASP's.", "check_against_measurements": {"summary": "This method failed its check, against 20 barriers for holes by photoemission on MoS₂ and WS₂ of one or more layers. A change of insulator was 1.31 eV off (root mean square), where 0.5 was allowed and predicting no change gives 1.28. The values were 1.0 eV off, and the worst, one each of TiO₂ and ZnO, 2.5 eV. Three changes of channel on silica were 0.95 eV off, against 0.57. Six conduction edges by internal photoemission were from 0.4 eV too low to 1.4 eV too high. These figures are from before hydrogen was tethered to the anions in the melt. The channel's gap, which the barrier for electrons subtracts, is unchecked, as are the density, the permittivity and the bonds.", "properties": {}}, "caveats": ["The barriers rest on the dipoles of the film's faces, which the potential and the assumed amount of hydrogen set, and the standard errors leave that out. The potential feels no long-range field, and nothing keeps a film unpolarised. So a stack's barriers are for the film's middle, between faces whose own can differ by 2 eV. An insulator that is grown on a sheet may meet it quite differently, and its screening of the sheet's gap isn't included.", "A stack has a gap if r²SCAN gives it over 0.3 eV at its one k-point. The others are averaged in, and the mean is unsound if they are the majority.", "By our own rule, a cell is partly crystallised if its cations' strongest Bragg peak is over half a perfect crystal's. Glassy ones have 0.15 to 0.4 of it, and some lie between.", "The hybrid's gaps of these glasses can miss those of real films by about 2 eV either way. Silica's is 9.9 eV against a measured 8.9 (Afanas'ev and Stesmans, 2000).", "The quick quench leaves defects in some films, such as molecules of water, or silicon with under four anions."], "against_photoemission": "This very pair wasn't compared. In the check's SiO₂ on monolayer MoS₂, the insulator's conduction edge over the channel's valence edge is 1.41 eV above one group's measured value. In the check's SiO₂ on multilayer MoS₂, the insulator's conduction edge over the channel's valence edge is 0.97 eV above one group's measured value. This design may miss by another amount.", "this_stack": {"electron_barrier_ev": 2.524, "hole_barrier_ev": 3.248, "r2scan_gap_at_one_k_point_ev": 2.07}, "mean_of_all_stacks": {"electron_barrier_ev": 2.913, "hole_barrier_ev": 2.859, "percent_with_a_gap": 100.0}, "partly_crystallised": false, "strongest_bragg_peak_of_the_cations": 0.174, "closest_pair_across_without_hydrogen": {"atoms": "S–O", "angstrom": 2.8}, "hydrogens_on_no_anion": 0, "oxygens_with_two_or_more_hydrogens": 0, "silicons_with_under_four_anions": 0, "quench_ps": 13.8, "structure_from_learned_potential": {"lattice_angstrom": [[11.0, 0.0, 0.0], [-5.5, 9.526, 0.0], [0.0, 0.0, 25.729]], "sites_fractional": [["Mo", 0.154, 0.6626, 0.0607], ["S", 0.8224, 0.331, 0.0004], ["S", 0.8207, 0.3291, 0.1214], ["Mo", 0.3203, 0.996, 0.0606], ["S", 0.987, 0.663, 0.0005], ["S", 0.9885, 0.6624, 0.1217], ["Mo", 0.1537, 0.1627, 0.0612], ["S", 0.8187, 0.828, 0.003], ["S", 0.8211, 0.8291, 0.1219], ["Mo", 0.3203, 0.4959, 0.0611], ["S", 0.9872, 0.1624, 0.0007], ["S", 0.9875, 0.1638, 0.1217], ["Mo", 0.4865, 0.8293, 0.0604], ["S", 0.1539, 0.4956, 0.0006], ["S", 0.1541, 0.4968, 0.1214], ["Mo", 0.4859, 0.3284, 0.0611], ["S", 0.1529, 0.9959, 0.0007], ["S", 0.155, 0.9967, 0.1215], ["Mo", 0.6525, 0.6618, 0.0623], ["S", 0.3194, 0.3287, 0.0007], ["S", 0.3196, 0.3297, 0.1215], ["Mo", 0.8202, 0.9965, 0.0616], ["S", 0.488, 0.6622, 0.0007], ["S", 0.4859, 0.6637, 0.1217], ["Mo", 0.6543, 0.1638, 0.06], ["S", 0.3202, 0.8296, 0.0001], ["S", 0.3203, 0.8297, 0.121], ["Mo", 0.8215, 0.4961, 0.0614], ["S", 0.4866, 0.163, 0.9999], ["S", 0.4874, 0.1618, 0.121], ["Mo", 0.9879, 0.8289, 0.0615], ["S", 0.6537, 0.4963, 0.0019], ["S", 0.6537, 0.4948, 0.1218], ["Mo", 0.9876, 0.3297, 0.0611], ["S", 0.6548, 0.9964, 0.9999], ["S", 0.6516, 0.9974, 0.1206], ["Mg", 0.8833, 0.6763, 0.5149], ["Si", 0.6355, 0.1724, 0.6562], ["Mg", 0.3145, 0.5914, 0.2621], ["O", 0.3903, 0.4526, 0.4848], ["Mg", 0.1394, 0.9946, 0.4635], ["Si", 0.697, 0.6793, 0.4133], ["Si", 0.4245, 0.8896, 0.5146], ["Si", 0.3911, 0.3264, 0.2826], ["O", 0.0521, 0.0444, 0.597], ["O", 0.0491, 0.2735, 0.5135], ["O", 0.1209, 0.8687, 0.8329], ["O", 0.4016, 0.2311, 0.2365], ["Si", 0.541, 0.2824, 0.3703], ["Mg", 0.1873, 0.6613, 0.7075], ["Si", 0.664, 0.9651, 0.7961], ["O", 0.2487, 0.2308, 0.3147], ["O", 0.1064, 0.4742, 0.6743], ["O", 0.2659, 0.6388, 0.8778], ["O", 0.2723, 0.1874, 0.4975], ["Si", 0.1054, 0.9352, 0.5805], ["O", 0.8146, 0.674, 0.3758], ["Mg", 0.5212, 0.9792, 0.3509], ["O", 0.7473, 0.3141, 0.6839], ["O", 0.7587, 0.1327, 0.7999], ["O", 0.7508, 0.5808, 0.8811], ["O", 0.7143, 0.6099, 0.4663], ["O", 0.375, 0.7397, 0.6655], ["O", 0.274, 0.0245, 0.59], ["O", 0.8204, 0.7519, 0.7992], ["O", 0.4446, 0.3871, 0.5879], ["O", 0.8887, 0.357, 0.2914], ["Mg", 0.6861, 0.7331, 0.8572], ["Mg", 0.4262, 0.1754, 0.547], ["O", 0.4073, 0.4731, 0.2644], ["O", 0.1526, 0.0708, 0.3956], ["Mg", 0.6735, 0.3991, 0.736], ["O", 0.9748, 0.6208, 0.6967], ["O", 0.6787, 0.0026, 0.3087], ["O", 0.532, 0.6967, 0.5894], ["Si", 0.7308, 0.3264, 0.5535], ["Si", 0.0275, 0.7824, 0.6853], ["O", 0.9914, 0.3408, 0.8312], ["O", 0.4666, 0.0489, 0.5013], ["O", 0.0008, 0.1805, 0.3523], ["O", 0.8456, 0.1255, 0.5833], ["Si", 0.667, 0.8765, 0.2719], ["Mg", 0.0896, 0.2313, 0.8246], ["O", 0.2802, 0.3547, 0.7941], ["O", 0.5379, 0.3972, 0.7892], ["O", 0.8557, 0.4569, 0.5814], ["O", 0.3189, 0.8315, 0.3441], ["O", 0.9488, 0.1144, 0.6736], ["Mg", 0.8556, 0.1811, 0.3151], ["Si", 0.1552, 0.7228, 0.457], ["O", 0.1774, 0.8604, 0.4272], ["O", 0.6171, 0.3419, 0.5179], ["O", 0.2096, 0.1503, 0.6841], ["O", 0.0175, 0.0271, 0.7884], ["O", 0.2242, 0.6431, 0.4223], ["Si", 0.813, 0.0356, 0.6355], ["Mg", 0.124, 0.5393, 0.8272], ["O", 0.2403, 0.3286, 0.4083], ["O", 0.4929, 0.5971, 0.8319], ["O", 0.8963, 0.5948, 0.271], ["Mg", 0.6291, 0.1922, 0.4555], ["O", 0.4854, 0.0771, 0.6832], ["O", 0.7241, 0.8391, 0.4225], ["Si", 0.4824, 0.4412, 0.6483], ["O", 0.4359, 0.356, 0.879], ["O", 0.1345, 0.575, 0.2522], ["O", 0.7349, 0.7824, 0.2932], ["O", 0.5056, 0.9113, 0.7722], ["O", 0.193, 0.8604, 0.7054], ["O", 0.3568, 0.4694, 0.6721], ["O", 0.0941, 0.8975, 0.304], ["O", 0.5401, 0.6, 0.3878], ["O", 0.4349, 0.8623, 0.5767], ["Si", 0.2245, 0.6681, 0.3578], ["Mg", 0.9215, 0.4604, 0.652], ["O", 0.0358, 0.8065, 0.6224], ["Si", 0.6769, 0.9396, 0.4511], ["O", 0.7933, 0.3962, 0.7923], ["O", 0.7879, 0.2508, 0.5111], ["Mg", 0.5455, 0.6198, 0.3116], ["O", 0.1692, 0.1353, 0.8664], ["Si", 0.146, 0.1953, 0.3652], ["Si", 0.3389, 0.307, 0.4517], ["Mg", 0.2692, 0.8843, 0.7808], ["O", 0.5285, 0.3732, 0.3221], ["Mg", 0.5071, 0.9125, 0.6982], ["O", 0.6974, 0.339, 0.3944], ["O", 0.2689, 0.5602, 0.5905], ["Mg", 0.6524, 0.3863, 0.8529], ["O", 0.8638, 0.8525, 0.8978], ["Mg", 0.2399, 0.9643, 0.3592], ["O", 0.5283, 0.8447, 0.4841], ["O", 0.7421, 0.6656, 0.5641], ["Mg", 0.865, 0.5359, 0.4021], ["O", 0.6425, 0.0397, 0.4155], ["Si", 0.1563, 0.0296, 0.8213], ["Si", 0.8791, 0.8853, 0.7622], ["O", 0.2955, 0.5773, 0.3402], ["O", 0.0455, 0.8744, 0.5238], ["Si", 0.9965, 0.519, 0.2861], ["Si", 0.6788, 0.7121, 0.61], ["Mg", 0.8969, 0.7641, 0.3098], ["Si", 0.4329, 0.4332, 0.8233], ["Si", 0.4023, 0.7185, 0.6051], ["O", 0.4981, 0.3367, 0.6879], ["O", 0.6248, 0.8717, 0.8476], ["Si", 0.8879, 0.1766, 0.5227], ["O", 0.63, 0.5932, 0.6559], ["Mg", 0.5769, 0.5061, 0.5233], ["O", 0.6192, 0.2031, 0.5951], ["O", 0.2585, 0.7734, 0.5072], ["Mg", 0.3029, 0.0416, 0.6662], ["Si", 0.0959, 0.1499, 0.646], ["Si", 0.2203, 0.4566, 0.6422], ["O", 0.6838, 0.0484, 0.6614], ["O", 0.2382, 0.6884, 0.78], ["O", 0.7602, 0.9681, 0.2216], ["O", 0.7659, 0.8722, 0.631], ["O", 0.2909, 0.0813, 0.7823], ["O", 0.504, 0.7557, 0.267], ["O", 0.0511, 0.5936, 0.3465], ["O", 0.4599, 0.2933, 0.4226], ["Si", 0.8192, 0.2871, 0.8277], ["Mg", 0.3467, 0.2589, 0.7425], ["Mg", 0.2351, 0.341, 0.5416], ["Mg", 0.4187, 0.729, 0.8253], ["O", 0.4582, 0.117, 0.3564], ["O", 0.9397, 0.8512, 0.7094], ["O", 0.9885, 0.6163, 0.4661], ["O", 0.8099, 0.0339, 0.4889], ["Mg", 0.9316, 0.7503, 0.8587], ["O", 0.7531, 0.9225, 0.7537], ["O", 0.1528, 0.3011, 0.6155], ["O", 0.7366, 0.2786, 0.8799], ["Mg", 0.3478, 0.543, 0.4122], ["H", 0.1327, 0.9243, 0.2697], ["H", 0.8077, 0.5221, 0.2576], ["H", 0.7928, 0.9217, 0.1985], ["H", 0.3926, 0.2567, 0.2015], ["H", 0.908, 0.9507, 0.9051], ["H", 0.2769, 0.614, 0.9124], ["H", 0.7435, 0.5701, 0.9184], ["H", 0.3464, 0.2663, 0.8832]]}, "structure_after_r2scan": {"lattice_angstrom": [[11.0, 0.0, 0.0], [-5.5, 9.526, 0.0], [0.0, 0.0, 25.729]], "sites_fractional": [["Mo", 0.1085, 0.6206, 0.0606], ["S", 0.7752, 0.2879, 1.0], ["S", 0.775, 0.2863, 0.1215], ["Mo", 0.2745, 0.9537, 0.0603], ["S", 0.9416, 0.6207, 1.0], ["S", 0.9424, 0.6205, 0.1216], ["Mo", 0.1077, 0.1198, 0.06], ["S", 0.7711, 0.7837, 0.0017], ["S", 0.775, 0.7871, 0.1219], ["Mo", 0.2742, 0.4534, 0.0608], ["S", 0.9403, 0.1195, 0.9994], ["S", 0.9422, 0.1211, 0.1206], ["Mo", 0.4411, 0.7874, 0.0605], ["S", 0.1084, 0.4539, 0.9996], ["S", 0.1075, 0.4535, 0.1213], ["Mo", 0.4412, 0.2864, 0.0607], ["S", 0.107, 0.9525, 0.9996], ["S", 0.1084, 0.9542, 0.1212], ["Mo", 0.6066, 0.619, 0.0622], ["S", 0.2748, 0.2871, 0.9999], ["S", 0.2736, 0.2858, 0.1211], ["Mo", 0.7737, 0.9534, 0.0607], ["S", 0.4419, 0.62, 0.0003], ["S", 0.4392, 0.6205, 0.1221], ["Mo", 0.6083, 0.1208, 0.0602], ["S", 0.2748, 0.7874, 0.9998], ["S", 0.2748, 0.7875, 0.1213], ["Mo", 0.7751, 0.4534, 0.0611], ["S", 0.4414, 0.1207, 0.9994], ["S", 0.4414, 0.1193, 0.121], ["Mo", 0.9412, 0.7869, 0.0609], ["S", 0.6083, 0.454, 0.0009], ["S", 0.6077, 0.4518, 0.1221], ["Mo", 0.9413, 0.2872, 0.0603], ["S", 0.608, 0.9538, 0.9994], ["S", 0.6067, 0.9541, 0.1208], ["Mg", 0.8939, 0.6868, 0.515], ["Si", 0.6461, 0.1815, 0.6563], ["Mg", 0.3256, 0.6036, 0.2615], ["O", 0.4005, 0.4625, 0.4846], ["Mg", 0.1503, 0.0053, 0.4625], ["Si", 0.7073, 0.6886, 0.4134], ["Si", 0.4349, 0.8981, 0.5139], ["Si", 0.4072, 0.3407, 0.2822], ["O", 0.065, 0.057, 0.5961], ["O", 0.0583, 0.2815, 0.5129], ["O", 0.1325, 0.8809, 0.8345], ["O", 0.4264, 0.2525, 0.2354], ["Si", 0.5537, 0.2934, 0.3698], ["Mg", 0.1986, 0.6724, 0.7078], ["Si", 0.6803, 0.9785, 0.797], ["O", 0.2639, 0.2425, 0.3137], ["O", 0.1185, 0.4853, 0.6746], ["O", 0.2845, 0.6544, 0.8787], ["O", 0.2838, 0.197, 0.4962], ["Si", 0.117, 0.9464, 0.5802], ["O", 0.8238, 0.6822, 0.3756], ["Mg", 0.5331, 0.9898, 0.3499], ["O", 0.7577, 0.3237, 0.6839], ["O", 0.7768, 0.146, 0.801], ["O", 0.7603, 0.5911, 0.8827], ["O", 0.7241, 0.6208, 0.4668], ["O", 0.3868, 0.7518, 0.6656], ["O", 0.2856, 0.0346, 0.5897], ["O", 0.8331, 0.7641, 0.8013], ["O", 0.455, 0.3976, 0.588], ["O", 0.9002, 0.3703, 0.2904], ["Mg", 0.6992, 0.7451, 0.8597], ["Mg", 0.4368, 0.1836, 0.5462], ["O", 0.4194, 0.4865, 0.2651], ["O", 0.162, 0.0793, 0.3937], ["Mg", 0.6822, 0.408, 0.7358], ["O", 0.9862, 0.6318, 0.6964], ["O", 0.692, 0.0177, 0.3069], ["O", 0.5437, 0.7072, 0.5898], ["Si", 0.7405, 0.335, 0.5535], ["Si", 0.0387, 0.7936, 0.6855], ["O", 0.0041, 0.3573, 0.8326], ["O", 0.4772, 0.0574, 0.5004], ["O", 0.0158, 0.1952, 0.35], ["O", 0.8564, 0.1365, 0.5837], ["Si", 0.6776, 0.8895, 0.2707], ["Mg", 0.0979, 0.2424, 0.8253], ["O", 0.2896, 0.3677, 0.7949], ["O", 0.547, 0.4082, 0.7898], ["O", 0.8654, 0.4656, 0.5815], ["O", 0.3304, 0.8422, 0.3435], ["O", 0.9604, 0.1249, 0.6736], ["Mg", 0.8666, 0.1957, 0.316], ["Si", 0.1655, 0.7328, 0.4569], ["O", 0.1892, 0.8709, 0.427], ["O", 0.6269, 0.3506, 0.5178], ["O", 0.2205, 0.1607, 0.6838], ["O", 0.029, 0.0378, 0.7892], ["O", 0.2342, 0.6535, 0.4218], ["Si", 0.8242, 0.0455, 0.6357], ["Mg", 0.1428, 0.5535, 0.8283], ["O", 0.2525, 0.3386, 0.4074], ["O", 0.506, 0.6104, 0.8325], ["O", 0.9074, 0.6082, 0.2708], ["Mg", 0.6401, 0.2012, 0.4549], ["O", 0.4964, 0.0864, 0.6838], ["O", 0.7364, 0.8495, 0.4219], ["Si", 0.4926, 0.4508, 0.6485], ["O", 0.4445, 0.3691, 0.8799], ["O", 0.1464, 0.5909, 0.2518], ["O", 0.7453, 0.7965, 0.2934], ["O", 0.5219, 0.9251, 0.7734], ["O", 0.204, 0.8723, 0.7059], ["O", 0.3673, 0.4795, 0.6724], ["O", 0.1066, 0.9004, 0.3031], ["O", 0.5502, 0.6103, 0.3881], ["O", 0.4473, 0.8729, 0.576], ["Si", 0.2359, 0.6789, 0.3574], ["Mg", 0.9325, 0.47, 0.6522], ["O", 0.0472, 0.819, 0.6226], ["Si", 0.6872, 0.9483, 0.4508], ["O", 0.8013, 0.4056, 0.7923], ["O", 0.7976, 0.2595, 0.5111], ["Mg", 0.5544, 0.635, 0.3122], ["O", 0.1775, 0.1463, 0.8678], ["Si", 0.1597, 0.207, 0.3637], ["Si", 0.3512, 0.318, 0.451], ["Mg", 0.2785, 0.8971, 0.7814], ["O", 0.5437, 0.3847, 0.3214], ["Mg", 0.5198, 0.9225, 0.6993], ["O", 0.7099, 0.3483, 0.3939], ["O", 0.2804, 0.5719, 0.5906], ["Mg", 0.662, 0.397, 0.853], ["O", 0.879, 0.8646, 0.9009], ["Mg", 0.2516, 0.9746, 0.3584], ["O", 0.537, 0.8519, 0.4827], ["O", 0.7535, 0.6745, 0.5649], ["Mg", 0.8776, 0.5455, 0.4013], ["O", 0.6553, 0.0495, 0.4147], ["Si", 0.167, 0.0414, 0.8227], ["Si", 0.8912, 0.8956, 0.7632], ["O", 0.3077, 0.5888, 0.34], ["O", 0.0573, 0.8851, 0.5234], ["Si", 0.0075, 0.5327, 0.2855], ["Si", 0.6902, 0.722, 0.6105], ["Mg", 0.9064, 0.7765, 0.31], ["Si", 0.4431, 0.4459, 0.8238], ["Si", 0.4142, 0.7298, 0.6052], ["O", 0.5076, 0.3459, 0.6883], ["O", 0.6421, 0.8861, 0.8487], ["Si", 0.897, 0.1851, 0.5229], ["O", 0.6401, 0.603, 0.6564], ["Mg", 0.5874, 0.5158, 0.5238], ["O", 0.629, 0.2114, 0.5952], ["O", 0.2685, 0.7818, 0.5071], ["Mg", 0.3153, 0.0534, 0.6659], ["Si", 0.1071, 0.161, 0.6456], ["Si", 0.2318, 0.4677, 0.6421], ["O", 0.695, 0.0581, 0.6617], ["O", 0.2523, 0.7027, 0.7804], ["O", 0.7658, 0.9731, 0.2185], ["O", 0.7785, 0.8825, 0.6313], ["O", 0.3015, 0.0945, 0.7836], ["O", 0.5138, 0.7699, 0.2669], ["O", 0.0623, 0.6043, 0.3461], ["O", 0.4733, 0.3065, 0.4219], ["Si", 0.8315, 0.3004, 0.8283], ["Mg", 0.3555, 0.2705, 0.743], ["Mg", 0.2445, 0.3493, 0.5411], ["Mg", 0.4357, 0.7453, 0.8254], ["O", 0.47, 0.1276, 0.3566], ["O", 0.9498, 0.8603, 0.7103], ["O", 0.9988, 0.6263, 0.4657], ["O", 0.8176, 0.0408, 0.4898], ["Mg", 0.9441, 0.7611, 0.8608], ["O", 0.7663, 0.934, 0.7541], ["O", 0.1633, 0.3123, 0.6152], ["O", 0.7473, 0.2906, 0.8802], ["Mg", 0.358, 0.5535, 0.4126], ["H", 0.1408, 0.8805, 0.2717], ["H", 0.8188, 0.5365, 0.2568], ["H", 0.7938, 0.9201, 0.1968], ["H", 0.3662, 0.2321, 0.2057], ["H", 0.9279, 0.9642, 0.9064], ["H", 0.3005, 0.6283, 0.9124], ["H", 0.7547, 0.5797, 0.92], ["H", 0.3548, 0.2798, 0.8843]]}, "definitions": "The barrier for holes is the channel's valence edge less the insulator's, and that for electrons is the insulator's conduction edge less the channel's. By our own rule, the glass's valence edge passes over one filled level for every 20 anions, which in oxides usually puts it 0.2 to 0.7 eV under the highest, and with nitrogen can put it further. Its conduction edge passes over up to as many empty levels that are spread over fewer than ten atoms.", "run_times": ["r²SCAN and HSE06 on the channel in our DFT code, 2 runs (3 to 12 atoms): 8 to 30 s each on 16 vCPUs (AMD EPYC, Intel Xeon).", "melt, quench and vibrations of the glass with PET-MAD, 6 runs (120 atoms): 3,242 to 4,259 s each on 4 vCPUs (AMD EPYC).", "r²SCAN relaxation of the glass in our DFT code, 6 runs (120 atoms): 161 to 710 s each on 16 vCPUs (Intel Xeon).", "levels of the glass in our DFT code, once with HSE06 and twice with dielectric-dependent PBE0, 6 runs (120 atoms): 285 to 844 s each on 16 vCPUs (AMD EPYC, Intel Xeon).", "melt and quench of the film with PET-MAD, 16 runs (147 atoms): 1,619 to 2,814 s each on 4 vCPUs (AMD EPYC).", "relaxation of the sheet on the film with PET-MAD and D3, 16 runs (183 atoms): 581 to 711 s each on 4 vCPUs (AMD EPYC).", "r²SCAN+rVV10 relaxation of the stack in our DFT code, 16 runs (183 atoms): 52 to 337 s each on 16 vCPUs (AMD EPYC, Intel Xeon)."]}